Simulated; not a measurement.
{"formula": "AgCu3Co4O12", "space_group": "Im-3", "property": "Bader charges", "method": {"name": "r²SCAN+U (U = 3 eV on Cu and 2.3 eV on Co), with Bader's analysis of the density", "program": "our DFT code", "known_error": "In our tests on over 100 crystals, our DFT code's and VASP's mean charges of an element differed by 0.01 e in the median, and by about 0.3 e at most, in perchlorates, where our DFT code's match a calculation with all the electrons."}, "notes": ["A Bader charge is not an oxidation state: in a salt it's usually smaller, and in an alloy it also counts how the atoms share the space.", "Our own script averages the atoms' charges, and gives any maximum of the density on a bond between two like atoms of a non-metal or metalloid to those atoms.", "Electrons between the atoms, as in an electride, count as an atom's unless the density has a maximum there.", "The remaining notes are on the crystal's structure and ground state.", "r²SCAN+U can choose the wrong magnetic order, or give one to a crystal that really has none."], "caution": "The crystal's structure or ground state is in some doubt; see the notes after the results.", "structure": {"cell": {"a": 7.095}, "sites": [["Ag", "2a", 0, 0, 0], ["Cu", "6b", 0, 0.5, 0.5], ["Co", "8c", 0.25, 0.25, 0.25], ["O", "24g", 0, 0.1774, 0.3114]], "relaxed_in": "r²SCAN+U (U = 3 eV on Cu and 2.3 eV on Co)", "starting_structure": "a calculated one from the Alexandria database"}, "values": {"mean_charges_e": {"Ag": 0.98, "Cu": 1.32, "Co": 1.6, "O": -0.95}, "mean_basin_volumes_Å3": {"Ag": 13.0, "Cu": 8.2, "Co": 6.9, "O": 9.4}}, "ground_state": {"method": "r²SCAN+U", "program": "our DFT code", "energy_above_hull_meV_per_atom": 134, "magnetic_order": "ferromagnetic"}, "notes_on_the_results": {"notes": ["The remaining notes are on the crystal's structure and ground state.", "In its magnetic order, a distortion strains the crystal by up to 0.2% and shifts atoms by up to 0.01 Å, which is averaged out in the structure that is given.", "The crystal comes out as a metal with its U, which suits insulators: a U favours moments, and an order of charges or orbitals that would open a gap can be missed."]}, "run_times": {"this_property": ["Our DFT code, r²SCAN+U single point with Bader charges (20 atoms, 500 k-points, spin-polarised): 3.0 min on 16 vCPUs (Intel Xeon)."]}}